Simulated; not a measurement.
{"material": "amorphous Si₂N₂O", "defect": "Ti in place of Si", "method": "These results are calculated by density functional theory, in the hybrid HSE06 unless a key names another functional. The film is modelled by 6 periodic cells, with no surface, which were chosen from 32 for a low energy, a wide gap and few dangling bonds. First the learned potential PET-MAD-S 1.6 quenched 1 from the melt at about 60 K/ps, with springs to keep hot anions from pairing; learned NEP potentials quenched 5 from the melt at about 4 K/ps and a chosen density, with springs against gas molecules, and the learned PET-MAD-S 1.6 annealed those. r²SCAN then aged each by keeping whichever of over 100 local disturbances lowered it, and r²SCAN+rVV10 relaxed it to zero stress. Plain r²SCAN then relaxed its atoms once more. Each site is a random Si atom of a cell. The film only relaxes about the defect, and isn't melted or annealed with it, so an impurity that was there during growth may be bonded otherwise. Our plane-wave PAW DFT code relaxed each charge at fixed volume and spin, first in r²SCAN (500 eV) from distorted starts and from the neighbouring charges' structures, and then in HSE06 (450 eV) from the best of those, at the k-point (¼, ¼, ¼), with Γ too for the band edges. Spin–orbit coupling and zero-point motion are left out. Charged cells have Kumagai and Oba's correction, and vertical levels that of Gake et al., both in our own code, with the film's dielectric constants from perturbation theory in r²SCAN, at Γ in one to three of its cells.", "known_error": "In our tests, mostly on vacancies, H and main-group guests in oxides and nitrides, a site's thermodynamic level in HSE06 moved by 0.05 eV in VASP at the same structures (root mean square), by 0.2 in a cell four times as large, and by 0.2 with 60% more starts, which moved a mean of six sites by 0.1. Most hardly moved, and a few by 1 eV or more. Those starts moved HSE06's vertical levels by 0.4 eV, and formation energies in both HSE06 and r²SCAN by 0.2, apart from two sites in Si₃N₄. Where we compared them, HSE06's gaps of such cells lay from about 1.5 eV under measured ones (SiO₂ and AlN) to about 1 over (Nb₂O₅), so whether a level near an edge is in a real film's gap isn't settled.", "check_against_measurements": "We found no measured level of an identified defect in an amorphous nitride. In HSE06, eleven vertical levels in amorphous oxides were 0.9 eV from measured absorption, photoemission and detrapping energies (root mean square), which misses our bar of 0.6, though an absorption also has the attraction that these leave out. The error in a change was 1.2 eV, against 2.1 for predicting none. HSE06's thermodynamic levels in two silicate glasses failed against redox potentials in melts: under 80% of pairs were in order, and changes were worse than predicting none. A melt compensates each charge and these cells don't, and the errors follow the defect's charge, by about 1 eV for each unit.", "definitions": "A level is the Fermi level at which two relaxed charges are equal in energy, whatever barrier lies between them. A vertical level keeps the atoms of its first charge, and has no attraction between electron and hole. Each method's edges are its own highest filled and lowest empty levels of the same cell with nothing added. They can be tail states, and they and the film's own traps can lie on the miscoordinated atoms that a fast quench leaves. U is the level at which a charge gains an electron less that at which it loses one. It is given only at sites where every carrier is on or beside the defect, and the spin on the Ti changes in both steps with no bond between anions made or broken, so its mean needn't be the difference of the mean levels. A carrier counts as spread if under about half of it lies in a sphere of 15 atoms' volume. So small a cell can't hold a shallow, hydrogen-like state. A state with no unpaired electron is spin-restricted. Each method has its own state of each charge, which is the lowest that it found, except that one with a spread carrier has to be 0.7 eV lower to count, and one with a carrier trapped elsewhere 0.5 eV. Charges that weren't tried can be lower, as the film itself can trap further carriers. A bond is any contact within 0.45 Å of the covalent radii's sum that no third atom bridges at over 80°. Formation energies have the Fermi level at the method's own valence edge, and exchange atoms with ω-Ti and Si. They leave out what the glass itself gained, where undoing the defect shows a gain. If the Ti held all the change, its formal valence would be the charge plus 4. An atom's spin or share is that in its Voronoi cell.", "charges_tried": ["+1", "0", "−1", "−2"], "site": "1 of 6", "place_angstrom": [10.69, 8.48, 1.47], "bonds_of_the_Si_that_was_there_in_r2scan": "O at 1.62, N at 1.68, N at 1.69, N at 1.74 Å", "the_host_cells_atoms_by_number_of_bonds_in_r2scan": {"N": {"3": 44}, "O": {"2": 22}, "Si": {"4": 44}}, "structure_before_relaxing_made_from_the_r2scan_host": {"lattice_angstrom": [[11.022, -0.137, 0.061], [-0.137, 10.921, 0.035], [0.061, 0.035, 10.791]], "positions_angstrom": {"N1": [3.45, 0.89, 3.95], "N2": [7.99, 3.3, 9.17], "N3": [1.53, 9.65, 4.34], "N4": [6.12, 5.06, 7.89], "N5": [3.49, 0.44, 9.02], "N6": [10.26, 2.83, 3.14], "N7": [5.55, 7.4, 6.23], "N8": [6.37, 1.04, 4.39], "N9": [5.03, 4.61, 10.49], "N10": [3.64, 9.05, 10.58], "N11": [4.93, 0.68, 6.58], "N12": [4.88, 2.7, 8.5], "N13": [4.54, 2.79, 2.05], "N14": [6.62, 2.12, 0.44], "N15": [1.38, 8.79, 1.58], "N16": [0.16, 9.2, 6.72], "N17": [6.08, 4.74, 2.17], "N18": [4.64, 6.94, 9.14], "N19": [0.5, 1.02, 10.42], "N20": [4.67, 9.4, 4.94], "N21": [1.73, 7.89, 9.53], "N22": [10.86, 1.03, 7.78], "N23": [0.22, 6.28, 5.93], "N24": [6.95, 2.76, 6.6], "N25": [2.53, 2.38, 7.16], "N26": [7.3, 9.43, 4.46], "N27": [10.36, 9.59, 9.31], "N28": [8.84, 5.11, 7.34], "N29": [10.56, 7.89, 3.03], "N30": [3.05, 0.75, 0.91], "N31": [2.53, 7.8, 6.18], "N32": [8.3, 6.75, 2.13], "N33": [10.37, 7.36, 0.24], "N34": [9.1, 0.98, 10.05], "N35": [9.21, 7.87, 5.26], "N36": [0.75, 1.43, 5.12], "N37": [8.6, 5.72, 10.04], "N38": [2.05, 6.96, 3.7], "N39": [0.64, 3.85, 7.04], "N40": [9.26, 0.19, 4.24], "N41": [9.79, 4.44, 0.94], "N42": [3.1, 6.57, 0.95], "N43": [4.09, 9.12, 7.78], "N44": [10.11, 7.2, 8.21], "O45": [8.88, 10.09, 6.84], "O46": [9.87, 9.85, 1.2], "O47": [10.54, 3.34, 9.5], "O48": [2.37, 10.61, 6.56], "O49": [6.84, 0.93, 8.58], "O50": [6.06, 7.17, 3.55], "O51": [3.49, 4.93, 3.18], "O52": [5.25, 3.57, 4.64], "O53": [3.29, 4.76, 8.22], "O54": [2.64, 5.07, 5.75], "O55": [0.96, 5.16, 2.22], "O56": [7.74, 3.3, 3.99], "O57": [2.48, 2.73, 9.91], "O58": [1.22, 2.88, 1.32], "O59": [0.76, 0.7, 2.84], "O60": [7.61, 0.08, 2.02], "O61": [5.17, 0.2, 2.26], "O62": [9.73, 3.52, 5.61], "O63": [5.55, 10.76, 10.72], "O64": [5.86, 6.99, 0.84], "O65": [9.43, 5.41, 3.97], "O66": [7.38, 7.38, 8.23], "Si67": [5.92, 6.76, 7.84], "Si68": [9.25, 3.81, 4.11], "Si69": [10.39, 4.69, 6.56], "Si70": [5.65, 3.52, 0.91], "Si71": [5.9, 1.73, 7.52], "Si72": [6.59, 2.67, 4.93], "Si73": [6.59, 6.4, 2.18], "Si74": [6.31, 0.56, 1.16], "Si75": [4.82, 4.06, 3.15], "Si76": [1.79, 0.45, 4.12], "Si77": [10.37, 7.54, 6.53], "Si78": [-0.01, 8.1, 9.4], "Si79": [3.89, 10.71, 10.58], "Si80": [7.62, 0.06, 3.66], "Si81": [3.29, 2.1, 8.67], "Si82": [8.79, 9.6, 5.28], "Si83": [3.92, 1.23, 2.32], "Si84": [9.26, 6.14, 0.75], "Si85": [4.81, 4.37, 8.78], "Si86": [4.87, 0.24, 4.88], "Si87": [9.22, 4.12, 10.12], "Si88": [6.03, 8.3, 4.73], "Si89": [10.08, 10.69, 10.61], "Si90": [1.87, 6.44, 5.35], "Si91": [4.15, 8.36, 6.25], "Si92": [1.65, 9.28, 5.99], "Si93": [9.28, 7.0, 3.66], "Si94": [0.86, 2.12, 6.69], "Si95": [7.5, 4.04, 7.65], "Si96": [10.61, 1.26, 3.86], "Si97": [2.34, 4.12, 7.06], "Si98": [3.67, 10.72, 7.55], "Si99": [4.69, 6.29, 10.82], "Si100": [10.53, 1.73, 9.34], "Si101": [2.33, 8.04, 0.41], "Si102": [8.66, 6.42, 8.5], "Si103": [7.6, 1.76, 9.76], "Si104": [0.05, 3.86, 1.82], "Si105": [10.28, 10.24, 7.7], "Si106": [1.23, 8.39, 3.25], "Si107": [1.76, 1.75, 0.3], "Si108": [2.42, 5.86, 2.42], "Si109": [3.47, 8.23, 9.07], "Ti110": [10.69, 8.48, 1.47]}}, "gap_in_hse06_ev": 5.14, "gap_in_r2scan_ev": 4.16, "levels": [{"charges": "+1/0", "above_valence_edge_in_hse06_ev": 0.26, "below_conduction_edge_in_hse06_ev": 4.87, "above_valence_edge_in_r2scan_ev": -0.21, "notes_on_hse06": ["Here a carrier lies mainly on the film's atoms beyond the defect's first neighbours at charge +1, in a trap that the film has anyway or that the defect made."]}, {"charges": "0/−1", "above_valence_edge_in_hse06_ev": 3.56, "below_conduction_edge_in_hse06_ev": 1.57, "above_valence_edge_in_r2scan_ev": 3.1}, {"charges": "−1/−2", "above_valence_edge_in_hse06_ev": 4.9, "below_conduction_edge_in_hse06_ev": 0.24, "above_valence_edge_in_r2scan_ev": 3.97}], "vertical_levels": [{"from_charge": "0", "to_charge": "−1", "above_valence_edge_in_hse06_ev": 4.47, "below_conduction_edge_in_hse06_ev": 0.67}, {"from_charge": "−1", "to_charge": "0", "above_valence_edge_in_hse06_ev": 2.65, "below_conduction_edge_in_hse06_ev": 2.48}, {"from_charge": "−2", "to_charge": "−1", "above_valence_edge_in_hse06_ev": 2.82, "below_conduction_edge_in_hse06_ev": 2.31}], "u_by_charge_in_hse06_ev": {"−1": 1.33}, "states_in_hse06": [{"charge": "+1", "unpaired_electrons": 1, "carriers": "some trapped elsewhere in the film", "lowest_of_the_charges_tried_at_fermi_levels": "below 0.26 eV", "formation_energy_in_r2scan_ev": 0.55, "correction_included_in_hse06_ev": 0.36, "bonds_of_the_added_Ti": "O at 1.80, N at 1.83, N at 1.85, N at 1.92 Å", "atoms_with_most_spin": [{"atom": "N21", "spin": 0.47, "from_the_added_atom_angstrom": 3.6, "bonds": "Si at 1.81, Si at 1.84, Si at 1.85 Å"}, {"atom": "N10", "spin": 0.44, "from_the_added_atom_angstrom": 4.3, "bonds": "Si at 1.73, Si at 1.73, Si at 1.74 Å"}], "other_minima": [{"uncorrected_energy_over_this_in_hse06_ev": 0.44, "unpaired_electrons": 1}], "unpaired_electrons_tried_in_either_method": [1], "starts": {"HSE06": 3, "r²SCAN": 8}, "largest_force_ev_per_angstrom": 0.008, "relaxed_positions_of_atoms_that_moved_over_0.15_angstrom": {"N29": [10.65, 7.78, 3.21], "O46": [9.67, 10.06, 1.2], "Ti110": [10.55, 8.53, 1.55]}}, {"charge": "0", "unpaired_electrons": 0, "lowest_of_the_charges_tried_at_fermi_levels": "above 0.26 eV and below 3.56 eV", "formation_energy_in_r2scan_ev": 0.34, "bonds_of_the_added_Ti": "O at 1.80, N at 1.83, N at 1.84, N at 1.91 Å", "unpaired_electrons_tried_in_either_method": [0], "starts": {"HSE06": 1, "r²SCAN": 6}, "largest_force_ev_per_angstrom": 0.01, "relaxed_positions_of_atoms_that_moved_over_0.15_angstrom": {"N29": [10.64, 7.78, 3.2], "O46": [9.66, 10.05, 1.18]}}, {"charge": "−1", "unpaired_electrons": 1, "carriers": "on or beside the defect", "lowest_of_the_charges_tried_at_fermi_levels": "above 3.56 eV and below 4.90 eV", "formation_energy_in_r2scan_ev": 3.44, "correction_included_in_hse06_ev": 0.18, "bonds_of_the_added_Ti": "O at 1.83, N at 1.92, N at 1.94, N at 2.04 Å", "atoms_with_most_spin": [{"atom": "Ti110", "spin": 0.83}], "unpaired_electrons_tried_in_either_method": [1], "starts": {"HSE06": 1, "r²SCAN": 10}, "largest_force_ev_per_angstrom": 0.039, "relaxed_positions_of_atoms_that_moved_over_0.15_angstrom": {"N29": [10.69, 7.74, 3.26], "N33": [10.44, 7.23, 0.17], "O46": [9.59, 10.16, 1.18], "Ti110": [10.47, 8.59, 1.54]}}, {"charge": "−2", "unpaired_electrons": 0, "carriers": "on or beside the defect", "lowest_of_the_charges_tried_at_fermi_levels": "above 4.90 eV", "formation_energy_in_r2scan_ev": 7.41, "correction_included_in_hse06_ev": 0.92, "bonds_of_the_added_Ti": "O at 1.84, N at 1.88, N at 2.01, N at 2.10 Å", "other_minima": [{"uncorrected_energy_over_this_in_hse06_ev": 0.02, "unpaired_electrons": 2, "carriers": "some trapped elsewhere in the film"}, {"uncorrected_energy_over_this_in_hse06_ev": 0.09, "unpaired_electrons": 0}], "unpaired_electrons_tried_in_either_method": [0, 2], "starts": {"HSE06": 3, "r²SCAN": 24}, "largest_force_ev_per_angstrom": 0.044, "relaxed_positions_of_atoms_that_moved_over_0.15_angstrom": {"N16": [0.28, 9.21, 6.85], "N22": [11.01, 0.98, 7.86], "N26": [7.29, 9.51, 4.64], "N29": [10.69, 7.73, 3.37], "N32": [8.2, 6.68, 1.64], "N33": [10.36, 7.21, 0.28], "N35": [9.21, 7.99, 5.61], "N37": [8.63, 5.55, 9.87], "N41": [9.78, 4.3, 0.83], "O45": [8.96, 10.22, 6.99], "O46": [9.55, 9.93, 1.29], "O64": [5.69, 7.02, 0.86], "O65": [9.15, 5.52, 4.05], "Si77": [10.48, 7.57, 6.67], "Si78": [0.0, 8.05, 9.56], "Si82": [8.78, 9.68, 5.46], "Si84": [9.25, 5.99, 0.55], "Si87": [9.26, 3.99, 10.01], "Si93": [9.25, 7.21, 4.03], "Si105": [10.38, 10.22, 7.83], "Ti110": [9.64, 8.19, 1.89]}}]}